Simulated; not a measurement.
{"material": "amorphous SiO₂/largely crystalline HfO₂ with an oxide layer of 75% Al and 25% Lu", "family": "dipole layers between amorphous silica and largely crystalline hafnia", "design": {"dopant": "Al", "codopant": "Lu", "share": 25}, "added_cations_1e14_per_cm2": {"Al": 5.44, "Lu": 1.81}, "method": "Learned potentials made this structure. NEP89 quenched the two films, and PET-MAD relaxed them, and then, with every mass set to 25 u, melted the middle of the stack at 5000 K, held it at 3200 K for 4.5 ps, cooled it to 1400 K in 9 ps and then to 100 K, and relaxed it. r²SCAN at 500 eV (PAW, Γ point, dipole correction) then relaxed it for up to 12 steps, towards 0.12 eV/Å. Atoms tagged 0 stayed where the potentials put them, and those tagged 2 moved as one body. The undoped stacks' and crystalline oxides' values were calculated beforehand in the DFT code, with the same PAW files. A threshold shift is the vacuum step of a blank, which is the same stack with a layer of HfO₂, less this stack's.", "check_against_measurements": "This method missed its check: for six elements, differences between mean shifts were 0.32 V off, where 0.25 was allowed and predicting no change gives 0.44. That supports a large change's direction, and not its size. The other quantities are unchecked. Measured with Al alone, in other stacks: +40 mV for each 10¹⁴/cm² (Suarez-Segovia et al., IEEE Electron Device Letters), and +0.12 V for 0.56 nm of its oxide (Zheng et al., IEEE Transactions on Electron Devices, 2022). No measured shift was compared for Lu.", "limits": "There is no silicon channel, gate metal or fixed charge, and the layer was put at the interface by hand. The potentials have no explicit long-range electrostatics. PET-MAD's energies favour large dipoles more than r²SCAN's do, so it probably exaggerates differences between layers. The slab's free faces can set its gap. The melt's height is fixed by an assumed volume for each oxide, which the added thickness mostly repeats.", "note": "This is one small glass. Its step scatters from glass to glass by 0.6 to 1.2 V, depending on the layer, so only the mean of many is a prediction. A state's shares are as the DFT code divides it among the atoms, and another division would give other shares.", "zero_of_the_shifts": "The blank only adds HfO₂ to HfO₂, which should shift nothing, yet its vacuum step lies 0.26 ± 0.05 V from that of the stack with no layer, for an unknown cause. So the zero of these shifts is unsure by about that much, and those from the blank were mostly more negative than the measured ones. This layer's mean shift is negative from the blank and positive from the stack with no layer, so the calculation doesn't show which way it moves a threshold.", "threshold_shift_of_all_cells_V": {"mean": -0.041, "standard_error": 0.077, "cells": 127, "mean_from_the_stack_with_no_layer": 0.223}, "r2SCAN": {"vacuum_step_hafnia_less_silica_eV": -1.873, "slab_gap_eV": 4.144, "highest_filled_state_shares": {"O": 0.95, "Si": 0.01, "Hf": 0.01, "Al": 0.01, "Lu": 0.01}, "lowest_empty_state_shares": {"O": 0.4, "Si": 0.0, "Hf": 0.6, "Al": 0.0, "Lu": 0.0}, "threshold_shift_V": 0.607, "largest_force_left_eV_per_angstrom": 0.091, "dopants": {"Al": {"effective_coordination_number": 4.31, "oxygen_bond_angstrom": 1.819, "share_of_its_oxygens_on_Si": 0.48, "share_of_its_oxygens_on_Hf": 0.48}, "Lu": {"effective_coordination_number": 5.53, "oxygen_bond_angstrom": 2.261, "share_of_its_oxygens_on_Si": 0.62, "share_of_its_oxygens_on_Hf": 0.46}}, "Si_O_Si_bridges": 38, "oxygens_on_one_Si": 20, "O_O_bonds": 0}, "structure_from_the_learned_potentials": {"cell_angstrom": [10.5, 10.5, 29.0], "elements": "O O Si O O O O O O Si Si O Si Si Si O O O Si O O O Si O O O Si Si O O Si O O O Si O Si O O Si O O O O O Si O Si O Si Si O O Si Si Si O O O O O Si O O O O Si Si O O O O Hf O O Hf Hf O O Hf O O O Hf O O O O O O O O O Hf O O O Hf Hf O O Hf O Hf O O Hf O Hf O Hf O O O Hf O Hf Hf O O O O O Hf Hf O Hf Hf Hf Hf O O O O O O Hf O O O O Hf O O Al O O O O O Lu O O Al Al Al O O Al O O O Al Lu", "tags": "01111011100000101111101111100001011011100010001001100011011011101101010121122121111122211211222211222111122221212111122222112112111111221122222211111111111111111111", "positions_angstrom": [[4.499, 5.243, 8.312], [2.232, 2.556, 9.674], [5.874, 3.194, 11.547], [7.94, 1.183, 14.772], [2.554, 8.581, 12.101], [5.368, 9.921, 8.141], [5.862, 9.999, 14.922], [9.341, 7.845, 10.349], [10.156, 2.969, 10.106], [0.792, 3.009, 8.962], [7.914, 2.068, 6.688], [8.447, 5.785, 8.821], [2.76, 0.124, 5.947], [0.438, 2.083, 6.177], [5.882, 7.634, 11.25], [2.792, 8.955, 5.534], [1.088, 5.499, 12.707], [7.18, 6.659, 11.18], [9.957, 5.526, 12.848], [4.782, 6.989, 10.268], [9.408, 5.403, 11.282], [0.823, 3.657, 5.793], [2.247, 9.662, 10.966], [6.291, 0.989, 10.102], [5.276, 7.895, 12.764], [10.26, 9.239, 12.615], [2.859, 2.192, 11.105], [3.788, 9.513, 8.335], [1.086, 4.467, 8.243], [6.609, 2.054, 5.683], [2.963, 7.455, 6.365], [3.02, 5.149, 10.773], [4.731, 3.863, 6.057], [5.742, 3.354, 13.167], [4.421, 5.433, 9.946], [4.02, 1.155, 5.529], [2.46, 4.758, 12.281], [1.393, 8.103, 16.081], [6.63, 0.532, 12.525], [8.201, 5.135, 7.364], [9.337, 1.757, 5.934], [6.716, 5.608, 6.795], [0.768, 9.579, 10.296], [8.079, 3.522, 7.392], [2.84, 0.066, 7.567], [6.01, 0.874, 8.557], [4.466, 2.306, 11.218], [5.057, 2.26, 6.215], [9.622, 5.495, 6.594], [9.855, 9.226, 11.047], [7.067, 10.461, 11.071], [3.342, 8.028, 7.842], [1.396, 0.926, 5.487], [5.08, 5.308, 6.782], [0.969, 9.639, 16.279], [5.863, 5.977, 16.856], [7.493, 1.018, 7.878], [8.549, 8.153, 15.862], [9.342, 4.078, 13.342], [1.676, 6.366, 6.382], [5.554, 4.496, 10.616], [7.104, 0.04, 13.982], [8.66, 10.338, 10.81], [4.261, 6.503, 5.984], [3.441, 9.668, 9.896], [9.485, 6.807, 13.671], [0.707, 5.04, 6.731], [8.563, 6.423, 10.336], [0.707, 1.94, 7.759], [2.137, 3.134, 12.238], [5.08, 1.998, 7.828], [6.38, 9.054, 10.717], [9.09, 4.748, 21.974], [3.229, 2.372, 15.099], [9.029, 10.079, 19.764], [3.839, 2.161, 23.079], [7.339, 2.162, 23.081], [7.14, 2.522, 18.169], [5.588, 6.11, 23.454], [3.808, 6.088, 19.398], [4.474, 10.133, 17.519], [4.364, 7.919, 19.223], [0.058, 9.797, 17.667], [8.701, 8.829, 17.674], [0.335, 8.884, 21.698], [9.091, 3.306, 23.503], [3.838, 8.884, 21.695], [3.856, 7.566, 14.913], [8.605, 3.028, 16.146], [3.842, 6.162, 21.496], [9.764, 1.735, 12.82], [5.593, 2.131, 15.819], [7.333, 8.882, 21.696], [9.083, 9.996, 21.981], [7.336, 6.164, 21.496], [9.084, 0.862, 23.454], [0.307, 2.119, 17.868], [0.477, 5.929, 19.137], [5.586, 10.0, 21.984], [7.343, 3.633, 21.688], [2.088, 3.303, 23.497], [0.176, 0.714, 19.292], [2.074, 0.322, 16.338], [4.667, 3.834, 14.665], [7.08, 8.241, 18.85], [0.339, 6.164, 21.494], [5.591, 4.75, 21.972], [5.587, 0.865, 23.46], [0.335, 7.407, 23.084], [0.187, 4.663, 17.675], [3.837, 7.408, 23.084], [2.087, 6.784, 18.243], [9.083, 8.552, 23.508], [7.179, 5.48, 17.64], [9.135, 3.426, 18.095], [2.032, 10.416, 19.77], [4.113, 0.586, 15.662], [0.337, 2.16, 23.078], [2.086, 6.108, 23.45], [3.841, 3.632, 21.686], [2.087, 0.861, 23.451], [0.335, 0.913, 21.494], [9.014, 4.879, 19.754], [7.451, 0.959, 19.362], [7.333, 7.408, 23.085], [2.341, 4.72, 15.944], [1.766, 2.868, 16.524], [2.086, 9.995, 21.979], [7.512, 6.315, 19.436], [2.704, 6.62, 16.284], [5.628, 10.48, 19.752], [9.155, 2.097, 19.665], [2.123, 4.943, 19.931], [0.002, 9.877, 14.978], [3.844, 0.913, 21.497], [2.086, 8.551, 23.507], [3.74, 0.698, 19.14], [3.164, 2.165, 18.031], [7.334, 0.914, 21.497], [0.339, 3.633, 21.684], [5.584, 8.554, 23.513], [2.09, 4.747, 21.972], [9.087, 6.11, 23.452], [5.589, 3.308, 23.499], [9.48, 8.533, 14.157], [5.821, 7.64, 16.791], [5.67, 5.315, 19.868], [4.375, 5.632, 17.425], [3.314, 10.199, 14.067], [2.29, 0.708, 11.633], [6.374, 7.8, 14.71], [7.838, 9.119, 13.665], [3.577, 4.96, 13.417], [5.474, 8.796, 18.245], [3.65, 8.562, 13.454], [9.188, 2.95, 11.606], [0.504, 2.319, 15.048], [7.457, 2.929, 11.328], [9.327, 2.588, 14.463], [9.422, 7.251, 18.803], [5.868, 5.467, 15.315], [7.617, 0.148, 17.448], [7.246, 1.806, 16.422], [1.02, 0.757, 13.572]]}, "structure_after_r2SCAN": {"cell_angstrom": [10.5, 10.5, 29.0], "elements": "O O Si O O O O O O Si Si O Si Si Si O O O Si O O O Si O O O Si Si O O Si O O O Si O Si O O Si O O O O O Si O Si O Si Si O O Si Si Si O O O O O Si O O O O Si Si O O O O Hf O O Hf Hf O O Hf O O O Hf O O O O O O O O O Hf O O O Hf Hf O O Hf O Hf O O Hf O Hf O Hf O O O Hf O Hf Hf O O O O O Hf Hf O Hf Hf Hf Hf O O O O O O Hf O O O O Hf O O Al O O O O O Lu O O Al Al Al O O Al O O O Al Lu", "tags": "01111011100000101111101111100001011011100010001001100011011011101101010121122121111122211211222211222111122221212111122222112112111111221122222211111111111111111111", "positions_angstrom": [[4.499, 5.243, 8.312], [2.252, 2.565, 9.63], [5.921, 3.186, 11.46], [8.078, 1.184, 14.675], [2.586, 8.553, 12.054], [5.368, 9.921, 8.141], [6.014, 9.99, 14.826], [9.392, 7.858, 10.281], [10.175, 2.976, 10.097], [0.792, 3.009, 8.962], [7.914, 2.068, 6.688], [8.447, 5.785, 8.821], [2.76, 0.124, 5.947], [0.438, 2.083, 6.177], [5.979, 7.649, 11.16], [2.792, 8.955, 5.534], [1.171, 5.481, 12.7], [7.26, 6.652, 11.18], [10.043, 5.531, 12.785], [4.859, 7.006, 10.207], [9.514, 5.43, 11.221], [0.823, 3.657, 5.793], [2.29, 9.641, 10.924], [6.322, 0.994, 10.092], [5.366, 7.944, 12.654], [10.367, 9.26, 12.503], [2.907, 2.191, 11.036], [3.788, 9.513, 8.335], [1.086, 4.467, 8.243], [6.609, 2.054, 5.683], [2.963, 7.455, 6.365], [3.046, 5.186, 10.732], [4.731, 3.863, 6.057], [5.804, 3.299, 13.081], [4.453, 5.453, 9.924], [4.02, 1.155, 5.529], [2.537, 4.751, 12.237], [1.514, 8.099, 15.9], [6.746, 0.529, 12.447], [8.201, 5.135, 7.364], [9.337, 1.757, 5.934], [6.716, 5.608, 6.795], [0.849, 9.555, 10.181], [8.079, 3.522, 7.392], [2.84, 0.066, 7.567], [6.01, 0.874, 8.557], [4.508, 2.307, 11.124], [5.057, 2.26, 6.215], [9.622, 5.495, 6.594], [9.934, 9.239, 10.944], [7.17, 10.462, 10.99], [3.342, 8.028, 7.842], [1.396, 0.926, 5.487], [5.08, 5.308, 6.782], [1.117, 9.641, 16.136], [6.016, 5.972, 16.693], [7.493, 1.018, 7.878], [8.695, 8.192, 15.742], [9.397, 4.092, 13.26], [1.676, 6.366, 6.382], [5.585, 4.522, 10.596], [7.248, 0.039, 13.889], [8.76, 10.366, 10.703], [4.261, 6.503, 5.984], [3.517, 9.662, 9.902], [9.579, 6.819, 13.597], [0.707, 5.04, 6.731], [8.627, 6.433, 10.306], [0.707, 1.94, 7.759], [2.212, 3.127, 12.189], [5.08, 1.998, 7.828], [6.521, 9.044, 10.61], [9.251, 4.837, 21.794], [3.354, 2.353, 14.955], [9.184, 10.144, 19.599], [4.0, 2.25, 22.9], [7.5, 2.251, 22.902], [7.261, 2.582, 18.022], [5.749, 6.2, 23.274], [3.964, 6.126, 19.218], [4.652, 10.143, 17.355], [4.499, 7.959, 19.039], [0.222, 9.82, 17.526], [8.854, 8.892, 17.533], [0.496, 8.974, 21.518], [9.252, 3.395, 23.324], [3.999, 8.973, 21.515], [3.999, 7.576, 14.791], [8.73, 3.064, 16.011], [4.004, 6.251, 21.316], [9.823, 1.751, 12.737], [5.73, 2.142, 15.696], [7.494, 8.972, 21.516], [9.244, 10.086, 21.801], [7.498, 6.253, 21.316], [9.245, 0.951, 23.274], [0.46, 2.175, 17.713], [0.632, 5.992, 18.955], [5.747, 10.089, 21.804], [7.504, 3.723, 21.508], [2.249, 3.392, 23.317], [0.332, 0.77, 19.121], [2.242, 0.297, 16.218], [4.777, 3.83, 14.579], [7.221, 8.289, 18.682], [0.5, 6.254, 21.314], [5.752, 4.839, 21.793], [5.748, 0.954, 23.28], [0.496, 7.496, 22.904], [0.313, 4.734, 17.504], [3.998, 7.497, 22.904], [2.243, 6.825, 18.06], [9.244, 8.641, 23.328], [7.336, 5.5, 17.486], [9.282, 3.485, 17.937], [2.18, 10.469, 19.607], [4.272, 0.582, 15.511], [0.498, 2.25, 22.898], [2.248, 6.197, 23.27], [4.002, 3.721, 21.506], [2.248, 0.951, 23.271], [0.496, 1.002, 21.315], [9.178, 4.943, 19.595], [7.592, 1.028, 19.198], [7.494, 7.497, 22.905], [2.518, 4.702, 15.816], [1.918, 2.867, 16.363], [2.248, 10.084, 21.799], [7.679, 6.367, 19.258], [2.833, 6.619, 16.109], [5.788, 10.548, 19.607], [9.303, 2.157, 19.496], [2.271, 5.0, 19.754], [0.131, 9.902, 14.86], [4.006, 1.002, 21.317], [2.248, 8.64, 23.327], [3.898, 0.709, 18.965], [3.34, 2.173, 17.864], [7.495, 1.003, 21.318], [0.5, 3.722, 21.504], [5.745, 8.644, 23.333], [2.252, 4.836, 21.793], [9.248, 6.199, 23.272], [5.75, 3.397, 23.319], [9.615, 8.551, 14.05], [5.966, 7.63, 16.63], [5.829, 5.371, 19.696], [4.528, 5.63, 17.26], [3.468, 10.209, 13.927], [2.334, 0.704, 11.55], [6.512, 7.78, 14.547], [7.978, 9.124, 13.54], [3.686, 4.965, 13.334], [5.62, 8.789, 18.044], [3.756, 8.568, 13.341], [9.213, 2.971, 11.564], [0.62, 2.332, 14.928], [7.504, 2.96, 11.234], [9.435, 2.596, 14.364], [9.57, 7.308, 18.645], [6.034, 5.472, 15.153], [7.786, 0.21, 17.299], [7.381, 1.838, 16.297], [1.098, 0.791, 13.444]]}, "run_times": ["melt and quench of 2 cells with the learned potential PET-MAD, 64 runs (164 atoms): 2,126 to 6,002 s each on 4 vCPUs (AMD EPYC, Intel Xeon).", "r²SCAN relaxation, 128 runs (164 atoms): 113 to 1,000 s each on 16 vCPUs (AMD EPYC, Intel Xeon).", "HSE06 single point, 4 runs (164 atoms): 379 to 558 s each on 16 vCPUs (AMD EPYC)."]}